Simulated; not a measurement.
{"formula": "Y3PdCu3", "space_group": "Imm2", "property": "Bader charges", "method": {"name": "r²SCAN, with Bader's analysis of the density", "program": "our DFT code", "known_error": "In our tests on over 100 crystals, our DFT code's and VASP's mean charges of an element differed by 0.01 e in the median, and by about 0.3 e at most, in perchlorates, where our DFT code's match a calculation with all the electrons."}, "notes": ["Sites are numbered by element in the order of the structure's list, and are given only where an element's atoms differ by 0.05 e or more.", "A Bader charge is not an oxidation state: in a salt it's usually smaller, and in an alloy it also counts how the atoms share the space.", "Our own script averages the atoms' charges, and gives any maximum of the density on a bond between two like atoms of a non-metal or metalloid to those atoms.", "Electrons between the atoms, as in an electride, count as an atom's unless the density has a maximum there."], "values": {"mean_charges_e": {"Y": 1.6, "Pd": -1.37, "Cu": -1.14}, "charges_of_unlike_sites_e": {"Y1": 1.53, "Y2": 1.52, "Y3": 1.74, "Cu1": -1.22, "Cu2": -1.34, "Cu3": -0.86}, "mean_basin_volumes_Å3": {"Y": 17.2, "Pd": 24.6, "Cu": 23.1}}, "structure": {"cell": {"a": 3.735, "b": 4.241, "c": 18.327}, "sites": [["Y", "2a", 0, 0, 0], ["Y", "2a", 0, 0, 0.3675], ["Y", "2b", 0, 0.5, 0.1825], ["Pd", "2b", 0, 0.5, 0.6176], ["Cu", "2a", 0, 0, 0.5367], ["Cu", "2a", 0, 0, 0.8224], ["Cu", "2b", 0, 0.5, 0.7526]], "relaxed_in": "r²SCAN", "starting_structure": "a calculated one from the Alexandria database"}, "ground_state": {"method": "r²SCAN", "program": "our DFT code", "energy_above_hull_meV_per_atom": 58, "magnetic_order": "none"}, "run_times": {"this_property": ["Our DFT code, r²SCAN single point with Bader charges (7 atoms, 640 k-points): 80 s on 4 vCPUs (Intel Xeon)."]}}